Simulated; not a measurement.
{"formula": "La5Ru19P12", "space_group": "P-62m", "property": "plasma frequency and Fermi velocity", "method": {"name": "r²SCAN", "program": "The DFT code and BoltzTraP2 26.3.1", "known_error": "In our tests on 28 metals, its plasma frequencies missed the measured ones by 13% in the median and were mostly too high, most of all in the magnets Fe and FeSn, at 1.7 and 2.6 times the measured."}, "notes": ["BoltzTraP2 interpolated the bands from 120 irreducible k-points. The sums over the Fermi surface are at 300 K, without spin–orbit coupling. The plasma frequency is Drude's, unscreened. All electrons are taken to have one mean free path λ, which isn't calculated. Correlations that make electrons heavier are left out."], "values": {"plasma_frequency_eV": 1.88, "rms_fermi_velocity_1e5_m_per_s": 2.15, "resistivity_times_mean_free_path_1e-16_ohm_m2": 32.2, "lowest_plasma_frequency_eV": 1.15, "highest_plasma_frequency_eV": 2.82, "resistivity_times_mean_free_path_along_best_axis_1e-16_ohm_m2": 14.8, "resistivity_times_mean_free_path_along_worst_axis_1e-16_ohm_m2": 78.5}, "structure": {"cell": {"a": 12.625, "c": 4.026}, "sites": [["La", "2c", "1/3", "2/3", 0], ["La", "3g", 0.1832, 0, 0.5], ["Ru", "1a", 0, 0, 0], ["Ru", "3f", 0.5554, 0, 0], ["Ru", "3g", 0.7138, 0, 0.5], ["Ru", "6j", 0.1848, 0.8057, 0], ["Ru", "6k", 0.1237, 0.4919, 0.5], ["P", "3f", 0.3774, 0, 0], ["P", "3f", 0.81, 0, 0], ["P", "6k", 0.1708, 0.6965, 0.5]], "relaxed_in": "r²SCAN", "starting_structure": "a calculated one from the Materials Project"}, "ground_state": {"method": "r²SCAN", "program": "dft", "energy_above_hull_meV_per_atom": 4, "magnetic_order": "none"}, "notes_on_the_results": {"notes": ["The plasma frequency is 1.15 eV in the ab plane and 2.82 along c, with a root mean square of 1.88. On their own k-mesh, these sums have 0.45 states per eV and atom at the Fermi level.", "The resistivity times λ is 78.5 × 10⁻¹⁶ Ω m² in the ab plane and 14.8 along c, with a harmonic mean of 32.2."]}, "run_times": {"this_property": ["r²SCAN single point with band energies, 5 runs (36 atoms, 160 k-points): from 53 s (bands at 28 k-points) to 4.0 min (bands at 320 k-points) on 16 vCPUs (AMD EPYC), summing to 12 min.", "BoltzTraP2, band interpolation and Boltzmann transport, 3 runs (36 atoms, 17 bands): from 3 s (120 irreducible k-points) to 4 s (54 irreducible k-points) on 4 vCPUs (AMD EPYC), summing to 11 s.", "Together these used 3.3 vCPU-hours."]}}